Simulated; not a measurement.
{"formula": "Na2MnTi2Se6", "space_group": "C2/m", "property": "relaxed structure and formation energy", "method": {"name": "r²SCAN", "program": "dft", "known_error": "On compounds other than oxides and halides in our tests, it missed measured formation enthalpies by 0.06 eV per atom and volumes by 1.6% on average. Its competing phases and elements may have used any of our builds. Put on one zero, their energies agreed within 0.13 meV per atom in nine of ten, but about one magnetic run in fifty ended in another state."}, "notes": ["A learned potential took the relaxation's first steps, and DFT finished it. No distortion of lower symmetry was looked for, except any that an order of spins or orbitals brings, so the crystal may be unstable against one.", "The hull is built from a list of measured and predicted phases of these elements, in the same method. Most of those were relaxed by a learned potential and then loosely by DFT, which in a few left the potential's cell as it was.", "In our tests the cohesive energies of 22 transition metals missed by 0.4 eV per atom on average, and a compound carries its elements' errors in proportion.", "A label such as Se1 counts that element's sites, in the structure's order.", "Our list of phases has no other structure of this formula, so none was compared.", "r²SCAN can choose the wrong magnetic order, or give one to a crystal that really has none."], "caution": "Some of these results are doubtful; see the notes after them.", "structure": {"cell": {"a": 6.444, "b": 11.285, "c": 7.296, "beta": 106.88}, "sites": [["Na", "4g", 0, 0.162, 0], ["Mn", "2c", 0, 0, 0.5], ["Ti", "4h", 0, 0.3324, 0.5], ["Se", "4i", 0.2768, 0, 0.2916], ["Se", "8j", 0.241, 0.1726, 0.7096]], "relaxed_in": "r²SCAN", "before_relaxation": {"source": "a calculated one from the Alexandria database", "space_group": "C2/m", "cell": {"a": 6.424, "b": 11.256, "c": 7.415, "beta": 106.69}, "sites": [["Na", "4g", 0, 0.1636, 0], ["Mn", "2c", 0, 0, 0.5], ["Ti", "4h", 0, 0.332, 0.5], ["Se", "4i", 0.2693, 0, 0.2954], ["Se", "8j", 0.2382, 0.169, 0.7071]]}}, "values": {"formation_energy_eV_per_atom": -1.26, "energy_above_hull_meV_per_atom": 1, "cohesive_energy_eV_per_atom": 3.98, "band_gap_eV": 0.3, "gap_is_direct": false, "least_direct_gap_eV": 0.33, "density_g_per_cm3": 4.39, "volume_Å3_per_atom": 23.08, "magnetic_order": "ferromagnetic", "kind_of_order_is_decided_in_this_method": true, "net_moment_μB_per_formula_unit": 5.0, "dimensions_of_bonding": 3, "is_polar": false, "nearest_neighbours_Å": {"Ti–Se": 2.57, "Mn–Se": 2.66, "Na–Se": 2.95}, "neighbours": {"Na": "6 Se (2 at 2.95 and 4 at 2.97 Å) [NaSe₆ octahedron, angles 76 to 104°]", "Mn": "6 Se (2 at 2.66 and 4 at 2.68 Å) [MnSe₆ octahedron, angles 87 to 93°]", "Ti": "6 Se (4 at 2.57 and 2 at 2.59 Å) [TiSe₆ octahedron]", "Se1": "2 Ti at 2.59 Å, 1 Mn at 2.66 Å and 2 Na at 2.97 Å", "Se2": "2 Ti at 2.57 Å, 1 Mn at 2.68 Å and 2 Na at 2.95 and 2.97 Å"}, "shortest_distances_of_other_pairs_Å": {"Na–Na": 3.66, "Ti–Ti": 3.72, "Mn–Ti": 3.74}, "lowest_mixture_of_other_formulas": [{"formula": "TiSe2", "space_group": "P-3m1", "share_of_atoms": 0.409, "formation_energy_eV_per_atom": -1.297, "structure_is_from": "the Materials Project"}, {"formula": "Na2Mn2Se3", "space_group": "C2/c", "share_of_atoms": 0.318, "formation_energy_eV_per_atom": -1.138, "structure_is_from": "the Materials Project"}, {"formula": "Na2TiSe3", "space_group": "C2/m", "share_of_atoms": 0.273, "formation_energy_eV_per_atom": -1.349, "structure_is_by_analogy": true}], "energy_above_that_mixture_meV_per_atom": 1}, "notes_on_the_results": {"notes": ["Through its 6 Se, Na shares edges with 3 Na, 2 Mn and 4 Ti, and corners with 2 Mn and 4 Ti. Through its 6 Se, Mn shares edges with 4 Na and 6 Ti, and corners with 4 Na. Through its 6 Se, Ti shares edges with 4 Na, 3 Mn and 3 Ti, and corners with 4 Na.", "The formation energy is relative to bcc Na, antiferromagnetic δ-Mn (lower in r²SCAN than its usual form), ω-Ti (lower in r²SCAN than its usual form) and trigonal Se.", "The band gap is indirect, from the zone-boundary point k = (0.5, 0.5, 0) to a point near k = (0.29, 1, −0.27). Both edges of the gap belong to the majority spin. The least direct gap within one spin lies at the zone-boundary point k = (0.5, 0.5, 0). Here k is in the reciprocal axes of the conventional cell.", "Without a U, the gap in r²SCAN of a compound with moments on an open d shell can be several times too narrow."]}, "run_times": {"relaxation_and_ground_state": ["The learned potential PET-OMat, first guess at the structure, which DFT may not use (11 atoms): 10 s on 4 vCPUs (Intel Xeon).", "r²SCAN single point, 4 runs (11 atoms, spin-polarised): from 14 s (60 k-points, light settings) to 17 s (40 k-points) on 4 vCPUs (Intel Xeon), summing to 60 s.", "r²SCAN single point, 9 runs (spin-polarised): from 4 s (22 atoms, 24 k-points, light settings) to 21 s (22 atoms, 90 k-points) on 16 vCPUs, summing to 90 s.", "r²SCAN relaxation (11 atoms, 80 k-points, spin-polarised, 6 steps): 8 s on 16 vCPUs (AMD EPYC).", "r²SCAN single point (22 atoms, 90 k-points, spin-polarised): 4.5 min on 32 vCPUs (Intel Xeon).", "r²SCAN single point with band energies, 3 runs (11 atoms, 180 k-points, spin-polarised): from 8 s (bands at 25 k-points) to 16 s (bands at 162 k-points) on 16 vCPUs (AMD EPYC), summing to 34 s.", "Together these used 3.1 vCPU-hours."]}}